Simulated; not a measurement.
{"series": "Capture at the (0/-1) level of C_Ge in germanium, alone and with a neighbouring defect", "what_changes": "the neighbour", "about": "These values are gathered from the members' own records, and the series may have further members that aren't given here. A pair of members is compared in the methods that have both. The methods disagree on it if two put it in opposite orders, each by more than any stated margin, and it's otherwise too close to tell if one is within that margin. Signs are counted likewise. A percentage is null where the mean size is within the margin. Agreement between methods doesn't show that they're right.", "quantities": [{"quantity": "the level above the valence band, in eV", "methods_and_checks": ["DFT, in supercells of 120 to 224 sites, with the screened hybrid HSE06, r²SCAN with 1/ε∞ of exact exchange (DD-r²SCAN), the middle-range hybrid HISS and plain r²SCAN. Each has its own band edges and its own curves, along the line between the two charges' minima. A small v is a vacancy. HSE06's levels passed their lab check, missing 55 measured ones, mostly in Si, Ge and GaN, by 0.13 eV on average (10% of the gap), while HISS's and r²SCAN's failed it. HSE06's differences within a host missed by 0.14 eV, nearly their own mean size, its only three in oxides were about 0.4 eV too shallow, and no gate oxide or silicon nitride was checked."], "members": [{"member": "C_Ge–v_Ge", "note": "Its own record has further notes.", "HISS": 0.39}, {"member": "C_Ge–C_Ge", "note": "Its own record has further notes.", "HSE06": 0.59, "DD-r²SCAN": 0.36, "r²SCAN": 0.29}, {"member": "C_Ge–N_Ge", "HSE06": 0.35, "DD-r²SCAN": 0.34, "HISS": 0.59, "r²SCAN": 0.19}, {"member": "C_Ge–P_Ge", "note": "Its own record has further notes.", "HSE06": 0.58, "DD-r²SCAN": 0.56, "HISS": 0.85}, {"member": "As_Ge–C_Ge", "note": "Its own record has further notes.", "HSE06": 0.6, "DD-r²SCAN": 0.57, "HISS": 0.86}, {"member": "Bi_Ge–C_Ge", "note": "It's outside the gap in r²SCAN.", "HSE06": 0.67, "DD-r²SCAN": 0.62, "HISS": 0.91, "r²SCAN": 0.45}]}, {"quantity": "the mean of the two charges' relaxation energies, in eV", "methods_and_checks": ["DFT, in supercells of 120 to 224 sites, with the screened hybrid HSE06, r²SCAN with 1/ε∞ of exact exchange (DD-r²SCAN), the middle-range hybrid HISS and plain r²SCAN. Each has its own band edges and its own curves, along the line between the two charges' minima. A small v is a vacancy. These missed their lab check: 20 in HSE06, mostly in GaN, were too large by 0.17 eV on average (53% of their mean), as an offset and not a factor, though changes within a host were good to 28%."], "members": [{"member": "C_Ge–v_Ge", "note": "Its own record has further notes. HSE06's, DD-r²SCAN's and HISS's rest on an extended curve. In HSE06, DD-r²SCAN and HISS C_Ge–v_Ge(-1) changes its electronic state on the way to the conduction band, probably as its remaining hole hops to the carrier's atom."}, {"member": "C_Ge–C_Ge", "note": "Its own record has further notes. HSE06's, DD-r²SCAN's, HISS's and r²SCAN's rest on an extended curve."}, {"member": "C_Ge–N_Ge"}, {"member": "C_Ge–P_Ge", "note": "Its own record has further notes."}, {"member": "As_Ge–C_Ge", "note": "Its own record has further notes."}, {"member": "Bi_Ge–C_Ge", "note": "DD-r²SCAN's and r²SCAN's rest on an extended curve."}]}, {"quantity": "the classical barrier to capturing an electron, in eV, where the level is in the gap and the curves give one under 2.5", "methods_and_checks": ["DFT, in supercells of 120 to 224 sites, with the screened hybrid HSE06, r²SCAN with 1/ε∞ of exact exchange (DD-r²SCAN), the middle-range hybrid HISS and plain r²SCAN. Each has its own band edges and its own curves, along the line between the two charges' minima. A small v is a vacancy. These missed their lab check: half of 16 in HSE06 were 0.12 to 2.3 eV where the measured activation energy is under 0.09, so a high one doesn't show that the real capture is slow."], "members": [{"member": "C_Ge–v_Ge", "note": "Its own record has further notes. HSE06's is not found, as too few points count. HISS's rests on an extended curve. In HSE06 and HISS C_Ge–v_Ge(-1) changes its electronic state on the way to the conduction band, probably as its remaining hole hops to the carrier's atom."}, {"member": "C_Ge–C_Ge", "note": "Its own record has further notes. HSE06's, DD-r²SCAN's, HISS's and r²SCAN's rest on an extended curve."}, {"member": "C_Ge–N_Ge"}, {"member": "C_Ge–P_Ge", "note": "Its own record has further notes. HSE06's and DD-r²SCAN's rest on an extended curve.", "HSE06": 0.01, "DD-r²SCAN": 0.0, "HISS": 0.0, "r²SCAN": 0.01}, {"member": "As_Ge–C_Ge", "note": "Its own record has further notes. HSE06's and DD-r²SCAN's rest on an extended curve.", "HSE06": 0.01, "DD-r²SCAN": 0.0, "HISS": 0.0, "r²SCAN": 0.01}, {"member": "Bi_Ge–C_Ge", "note": "HSE06's, DD-r²SCAN's and HISS's rest on an extended curve.", "HSE06": 0.0, "DD-r²SCAN": 0.0, "HISS": 0.0}]}, {"quantity": "the classical barrier to capturing a hole, in eV, where the level is in the gap and the curves give one under 2.5", "methods_and_checks": ["DFT, in supercells of 120 to 224 sites, with the screened hybrid HSE06, r²SCAN with 1/ε∞ of exact exchange (DD-r²SCAN), the middle-range hybrid HISS and plain r²SCAN. Each has its own band edges and its own curves, along the line between the two charges' minima. A small v is a vacancy. These missed their lab check: half of 16 in HSE06 were 0.12 to 2.3 eV where the measured activation energy is under 0.09, so a high one doesn't show that the real capture is slow."], "members": [{"member": "C_Ge–v_Ge", "note": "Its own record has further notes. HSE06's, DD-r²SCAN's and HISS's rest on an extended curve.", "HSE06": 0.0, "DD-r²SCAN": 0.02, "HISS": 0.07}, {"member": "C_Ge–C_Ge", "note": "Its own record has further notes."}, {"member": "C_Ge–N_Ge", "note": "HSE06's, DD-r²SCAN's, HISS's and r²SCAN's rest on an extended curve.", "r²SCAN": 0.04}, {"member": "C_Ge–P_Ge", "note": "Its own record has further notes. HSE06's is 0.4 to 0.7, by where the extension begins. DD-r²SCAN's, HISS's and r²SCAN's rest on an extended curve. In HSE06 the range of the hole's barrier includes an extension from a point at which two orbitals seem to mix, which tends to be too high."}, {"member": "As_Ge–C_Ge", "note": "Its own record has further notes. HSE06's, DD-r²SCAN's, HISS's and r²SCAN's rest on an extended curve."}, {"member": "Bi_Ge–C_Ge", "note": "HSE06's, DD-r²SCAN's and HISS's rest on an extended curve."}]}]}